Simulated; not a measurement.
{"formula": "MoS2", "space_group": "P6_3/mmc", "property": "Seebeck coefficient against doping and temperature", "of": {"carriers": "electrons"}, "method": {"name": "Boltzmann equation at a constant relaxation time, on r²SCAN's bands with spin–orbit coupling and without rVV10", "program": "The DFT code and BoltzTraP2 26.3.1", "known_error": "In our only tests with gaps over 1 eV in r²SCAN, on three oxides and TiCoSb, whose gaps reach 2.2 eV, it fell short of all 14 measured coefficients, typically by a third. Our checks add no k-points between the lines that a note describes, so a value can occasionally be off by several times what they show, above all where many bands cross near an edge, as in a supercell."}, "notes": ["Each mass is that of one parabolic band with as many electrons and the same conductivity or Seebeck coefficient.", "While one sign of carrier conducts, the coefficient depends on how the relaxation time changes with energy, and not on its length. The second set of values has scattering in proportion to the density of states, which in doped crystals missed measurements by more, nearly always falling short, and sometimes had the wrong sign.", "Doping only moves the Fermi level in the static crystal's bands, which is crude at 10²¹ per cm³. Phonon drag and polarons are left out, and whether the crystal can be so doped or so heated isn't calculated.", "The remaining notes are on the crystal's structure and ground state.", "A crystal with this formula and space group has been made, but this one began from another, predicted structure, and needn't have the same arrangement of atoms.", "The gap in r²SCAN+rVV10 is typically 20 to 30% too narrow, by our tests."], "caution": "Some of these results are doubtful; see the notes after them.", "values": {"net_doping_per_cm3": [1e+18, 1e+19, 1e+20, 1e+21], "seebeck_coefficient_microvolt_per_K": {"300 K": [-613, -415, -221, -83], "600 K": [-710, -512, -317, -143], "900 K": [-759, -568, -371, -184]}, "seebeck_coefficient_with_scattering_by_density_of_states_microvolt_per_K": {"300 K": [-580, -382, -182, -35], "600 K": [-649, -451, -254, -81], "900 K": [-669, -502, -305, -120]}, "seebeck_coefficient_by_axis_microvolt_per_K": {"a": {"300 K": [-609, -411, -216, -75], "600 K": [-701, -503, -307, -135], "900 K": [-752, -559, -362, -176]}, "c": {"300 K": [-876, -676, -456, -150], "600 K": [-835, -636, -432, -205], "900 K": [-814, -644, -444, -235]}}, "conductivity_over_relaxation_time_1e18_per_ohm_m_s": {"300 K": [0.039, 0.39, 3.8, 33], "600 K": [0.034, 0.34, 3.4, 30], "900 K": [0.029, 0.29, 2.9, 26]}, "conductivity_over_relaxation_time_by_axis_1e18_per_ohm_m_s": {"a": {"300 K": [0.058, 0.58, 5.6, 45], "600 K": [0.048, 0.48, 4.7, 40], "900 K": [0.039, 0.39, 3.8, 34]}, "c": {"300 K": [0.0017, 0.018, 0.23, 9.8], "600 K": [0.0069, 0.069, 0.74, 11], "900 K": [0.0095, 0.094, 0.95, 11]}}, "undoped_seebeck_coefficient_microvolt_per_K": {"600 K": null, "900 K": null}, "undoped_seebeck_coefficient_with_scattering_by_density_of_states_microvolt_per_K": {"600 K": 659, "900 K": 506}, "undoped_seebeck_coefficient_by_axis_microvolt_per_K": {"a": {"600 K": -494, "900 K": -274}, "c": {"600 K": null, "900 K": null}}, "undoped_conductivity_over_relaxation_time_1e18_per_ohm_m_s": {"600 K": 2.8e-05, "900 K": 0.0036}, "undoped_conductivity_over_relaxation_time_by_axis_1e18_per_ohm_m_s": {"a": {"600 K": 3.3e-05, "900 K": 0.004}, "c": {"600 K": 2e-05, "900 K": null}}, "undoped_carriers_of_each_sign_per_cm3": {"600 K": 460000000000000.0, "900 K": 6.3e+16}, "fermi_level_above_the_conduction_band_bottom_eV": {"300 K": [-0.13, -0.07, 0.0, 0.12], "600 K": [-0.31, -0.19, -0.07, 0.09], "900 K": [-0.51, -0.34, -0.15, 0.05]}, "conductivity_mass_in_electron_masses": {"300 K": [0.72, 0.72, 0.74, 0.85], "600 K": [0.83, 0.83, 0.84, 0.94], "900 K": [0.97, 0.97, 0.98, 1.1]}, "seebeck_mass_in_electron_masses": {"300 K": [2.5, 2.5, 2.5, 2.9], "600 K": [2.7, 2.7, 2.7, 2.9], "900 K": [2.8, 2.8, 2.8, 2.8]}, "highest_power_factor_over_relaxation_time_1e10_W_per_m_K2_s": {"300 K": 23, "600 K": 62, "900 K": 89}, "doping_at_that_power_factor_per_cm3": {"300 K": 8e+20, "600 K": 1e+21, "900 K": 1e+21}, "seebeck_coefficient_at_that_power_factor_microvolt_per_K": {"300 K": -94, "600 K": -143, "900 K": -184}, "with_a_coefficient_of_at_least_100_microvolt_per_K": {"highest_power_factor_over_relaxation_time_1e10_W_per_m_K2_s": {"300 K": 23}, "doping_at_that_power_factor_per_cm3": {"300 K": 7e+20}, "seebeck_coefficient_at_that_power_factor_microvolt_per_K": {"300 K": -100}}, "gap_of_these_bands_eV": 1.33}, "structure": {"cell": {"a": 3.171, "c": 13.567}, "sites": [["Mo", "2c", "1/3", "2/3", 0.25], ["S", "4e", 0, 0, 0.1353]], "relaxed_in": "r²SCAN+rVV10", "starting_structure": "a calculated one from the Alexandria database"}, "ground_state": {"method": "r²SCAN+rVV10", "program": "dft", "energy_above_hull_meV_per_atom": 24, "magnetic_order": "none"}, "notes_on_the_results": {"notes": ["The bands have a gap of 1.33 eV, against a gap of 1.33 eV without spin–orbit coupling.", "The sums count the calculated bands' states within 1.2 eV of the band edges, with BoltzTraP2's limit on the Fermi function's argument (fd._FD_XMAX) set to 60. For the second set, our script finds the mean squared velocity at each energy in bins of 0.005 meV, on up to eight randomly shifted k-meshes.", "BoltzTraP2 interpolated the bands from 231 k-points that symmetry leaves distinct, and misses further points near the edges by about 1 meV. The crystal's lattice planes lie up to 13.6 Å apart, so each k-point near a band edge was put on a line of 12 across the zone, at right angles to those planes. As a check, the sums were repeated with lines of half as many, and with a Fourier series that is smoother from one line to the next, each time with other random shifts. That changes the given tables of Seebeck coefficients and conductivities by 5% or less, with a coefficient's size taken as at least 86 μV/K and at most 500. Any that it changes by over 5%, or doesn't give, is null, as is an axis's coefficient wherever its conductivity is. So is any mass or power factor that rests on one, or itself changes by over 10%, or whose best doping isn't settled.", "At 900 K and light doping, the undoped crystal's own electrons and holes shrink the second set's values. Those values then hang on the gap.", "The undoped values hang on the gap, and the coefficient above all on the assumption that electrons and holes have the same relaxation time. At 600 and 900 K they hold only for a perfect crystal, since a real one's defects can outnumber so few carriers. At 300 K so few carriers cross the gap that they aren't given.", "The values without an axis are for grains of all orientations side by side. It can conduct under 5% as well along c as it does at best, so the coefficient there is of little use, and a few carriers of the other sign can set it.", "The highest power factor is sought among the dopings of 10¹⁷ to 10²¹ per cm³ that give the coefficient the carriers' own sign, and leave the Fermi level within 0.5 eV of the gap. At 600 and 900 K it is still rising at one of those limits. At 300 K its coefficient is under 100 μV/K in size, so the carriers' own conduction of heat would leave a poor thermoelectric.", "The remaining notes are on the crystal's structure and ground state.", "The crystal lies 24 meV per atom above another structure of this formula, a measured one (COD 1531960) in space group P6_3/mmc too but with its atoms arranged differently."]}, "run_times": {"this_property": ["r²SCAN single point, 2 runs (6 atoms): 5 s (98 k-points) and 6 s (432 k-points) on 4 vCPUs (AMD EPYC).", "r²SCAN single point with band energies, 3 runs (6 atoms, 98 k-points): from 4 s (bands at 16 k-points) to 6 s (bands at 67 k-points) on 4 vCPUs (AMD EPYC), summing to 15 s.", "r²SCAN+SOC single point with band energies, 3 runs (6 atoms, 98 k-points): from 6 s (bands at 9 k-points) to 25 s (bands at 149 k-points) on 4 vCPUs, summing to 42 s.", "r²SCAN+SOC single point with band energies (6 atoms, 98 k-points, bands at 81 k-points): 10 s on 16 vCPUs (AMD EPYC).", "BoltzTraP2, band interpolation and Boltzmann transport, 3 runs (6 atoms, 9 bands): from 28 s (231 irreducible k-points) to 31 s (138 irreducible k-points) on 4 vCPUs (AMD EPYC), summing to 87 s.", "Together these used 13 vCPU-minutes."]}}